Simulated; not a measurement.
{"formula": "YInTeO6", "space_group": "P-31c", "property": "Seebeck coefficient against doping and temperature", "of": {"carriers": "electrons"}, "method": {"name": "Boltzmann equation at a constant relaxation time, on HSE06's bands with spin–orbit coupling, as our own script fitted them to its levels and r²SCAN's", "program": "The DFT code and BoltzTraP2 26.3.1", "known_error": "In our only tests with gaps over 1 eV in r²SCAN, on three oxides and TiCoSb, whose gaps reach 2.2 eV, it fell short of all 14 measured coefficients, typically by a third. Our checks add no k-points between the lines that a note describes, so a value can occasionally be off by several times what they show, above all where many bands cross near an edge, as in a supercell."}, "notes": ["Each mass is that of one parabolic band with as many electrons and the same conductivity or Seebeck coefficient.", "The values without an axis are for grains of all orientations side by side.", "While one sign of carrier conducts, the coefficient depends on how the relaxation time changes with energy, and not on its length. The second set of values has scattering in proportion to the density of states, which in doped crystals missed measurements by more, nearly always falling short, and sometimes had the wrong sign.", "The highest power factor is sought among the dopings of 10¹⁷ to 10²¹ per cm³ that give the coefficient the carriers' own sign, and leave the Fermi level within 0.5 eV of the gap.", "Doping only moves the Fermi level in the static crystal's bands, which is crude at 10²¹ per cm³. Phonon drag and polarons are left out, and whether the crystal can be so doped or so heated isn't calculated.", "The remaining notes are on the crystal's structure and ground state.", "The gap in r²SCAN is typically 20 to 30% too narrow, by our tests."], "caution": "Some of these results are doubtful; see the notes after them.", "values": {"net_doping_per_cm3": [1e+18, 1e+19, 1e+20, 1e+21], "seebeck_coefficient_microvolt_per_K": {"300 K": [-378, -190, -56, null], "600 K": [-468, -274, -107, null], "900 K": [-522, -326, -147, null]}, "seebeck_coefficient_with_scattering_by_density_of_states_microvolt_per_K": {"300 K": [-332, -149, -32, null], "600 K": [-419, -226, -67, null], "900 K": [-469, -273, -99, null]}, "seebeck_coefficient_by_axis_microvolt_per_K": {"a": {"300 K": [-378, -190, -57, null], "600 K": [-468, -274, -107, null], "900 K": [-522, -326, -147, null]}, "c": {"300 K": [-377, -189, -56, null], "600 K": [-468, -273, -106, null], "900 K": [-522, -326, -147, null]}}, "conductivity_over_relaxation_time_1e18_per_ohm_m_s": {"300 K": [0.068, 0.67, 6.2, null], "600 K": [0.065, 0.64, 6.0, null], "900 K": [0.062, 0.61, 5.8, null]}, "conductivity_over_relaxation_time_by_axis_1e18_per_ohm_m_s": {"a": {"300 K": [0.071, 0.71, 6.5, null], "600 K": [0.068, 0.68, 6.4, null], "900 K": [0.065, 0.65, 6.1, null]}, "c": {"300 K": [0.06, 0.6, 5.5, null], "600 K": [0.058, 0.57, 5.3, null], "900 K": [0.055, 0.54, 5.1, null]}}, "fermi_level_above_the_conduction_band_bottom_eV": {"300 K": [-0.05, 0.02, 0.18, null], "600 K": [-0.15, -0.02, 0.17, null], "900 K": [-0.28, -0.09, 0.14, null]}, "conductivity_mass_in_electron_masses": {"300 K": [0.42, 0.42, 0.45, null], "600 K": [0.43, 0.44, 0.47, null], "900 K": [0.46, 0.46, 0.49, null]}, "seebeck_mass_in_electron_masses": {"300 K": [0.41, 0.41, 0.41, null], "600 K": [0.41, 0.41, 0.42, null], "900 K": [0.42, 0.42, 0.43, null]}, "highest_power_factor_over_relaxation_time_1e10_W_per_m_K2_s": {"300 K": 2.6, "600 K": 7.1, "900 K": 13}, "doping_at_that_power_factor_per_cm3": {"300 K": 2e+19, "600 K": 6e+19, "900 K": 1e+20}, "seebeck_coefficient_at_that_power_factor_microvolt_per_K": {"300 K": -136, "600 K": -140, "900 K": -140}, "gap_of_these_bands_eV": 4.74}, "structure": {"cell": {"a": 5.349, "c": 9.566}, "sites": [["Y", "2b", 0, 0, 0], ["In", "2c", "1/3", "2/3", 0.25], ["Te", "2d", "2/3", "1/3", 0.25], ["O", "12i", 0.0329, 0.3704, 0.6363]], "relaxed_in": "r²SCAN", "starting_structure": "a calculated one from the Alexandria database"}, "ground_state": {"method": "r²SCAN", "program": "dft", "energy_above_hull_meV_per_atom": 34, "magnetic_order": "none"}, "notes_on_the_results": {"notes": ["The bands are r²SCAN's, corrected by a fit to HSE06's own levels at 36 k-points. Near the edges the fit misses a point that is left out of it by about 5 meV, on average.", "The bands have a gap of 4.74 eV, against a gap of 3.62 eV in r²SCAN with spin–orbit coupling.", "Within 0.3 eV of their bottom, the conduction bands have minima at Γ (one valley).", "The sums count the calculated bands' states within 1.2 eV of the band edges, with BoltzTraP2's limit on the Fermi function's argument (fd._FD_XMAX) set to 60. For the second set, our script finds the mean squared velocity at each energy in bins of 0.005 meV, on up to eight randomly shifted k-meshes.", "BoltzTraP2 interpolated the bands from 159 k-points that symmetry leaves distinct, and misses further points near the edges by about 4 meV. The crystal's lattice planes lie up to 9.6 Å apart, so each k-point near a band edge was put on a line of 16 across the zone, at right angles to those planes. As a check, the sums were repeated with lines of half as many, and with a Fourier series that is smoother from one line to the next, each time with other random shifts. That changes the given tables of Seebeck coefficients and conductivities by 2% or less, with a coefficient's size taken as at least 86 μV/K and at most 500.", "A null Seebeck coefficient at one doping is where the Fermi level would lie over 0.5 eV beyond the gap, which wasn't calculated."]}, "run_times": {"this_property": ["r²SCAN+SOC single point with band energies, 5 runs (18 atoms, 48 k-points): from 5 s (bands at 6 k-points) to 29 s (bands at 52 k-points) on 16 vCPUs, summing to 84 s.", "Gaussian-process model of a hybrid's correction to the bands, 3 runs: 1 to 2 s each on 4 vCPUs (AMD EPYC), summing to 4 s.", "HSE06+SOC single point with band energies, 2 runs (18 atoms, 18 k-points, light settings): 78 s (bands at 12 k-points) and 3.5 min (bands at 18 k-points) on 16 vCPUs.", "r²SCAN+SOC single point with band energies, 2 runs (18 atoms, 48 k-points, bands at 58 k-points): 17 to 21 s each on 16 vCPUs (Intel Xeon).", "BoltzTraP2, band interpolation and Boltzmann transport, 3 runs (18 atoms, 16 bands): from 23 s to 26 s (both of those: 159 irreducible k-points) on 4 vCPUs (AMD EPYC), summing to 74 s.", "BoltzTraP2, band interpolation and search for valleys (18 atoms, 16 bands, 49 irreducible k-points): 3 s on 4 vCPUs (AMD EPYC).", "Together these used 1.9 vCPU-hours."]}}